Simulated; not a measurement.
{"formula": "VS2I2", "space_group": "P-1", "property": "orbital make-up of the electronic states", "method": {"name": "r²SCAN+rVV10, with Löwdin's projections of the states", "program": "our DFT code", "known_error": "In our tests on 61 crystals, our DFT code and VASP agreed within 0.05 eV on a centre and 1 point on a share nine times in ten, but another choice of orbitals often changes a share by 10 to 60% of itself, and typically moves a centre by 0.1 eV, or by 0.3 for an early metal's d and 0.7 for a metal's p."}, "notes": ["Our DFT code projects the states on free atoms' orbitals, made orthogonal by Löwdin's method, and our own script averages over energy, so counts and shares are approximate.", "A shell's centre is the mean energy of the middle 80% of its filled states, over all its element's atoms, and its marks are the means around their 10% and 90% points. Its count includes its share of the bonds, so a formally empty shell has one too.", "Energies are from the valence-band top, and states are counted down to −17 eV. A shell may have gaps between its marks, so its centre is a mean and needn't be a level. Weight in a distant band can pull a mark far out, and the centre too.", "The shares of the highest filled and the lowest empty state are means over any states that are degenerate with them. Those within 0.3 eV can differ, since a flatter band nearby can outweigh that state.", "The rest of the states lies in shells that aren't named, such as most elements' outer s, or in no orbital, as between the atoms. Most metals' empty p shells aren't projected on, so their neighbours' counts and shares take in part of that weight.", "These states are calculated without spin–orbit coupling, which would split I 5p.", "The remaining notes are on the crystal's structure and ground state.", "Without a U, the gap in r²SCAN+rVV10 of a compound with moments on an open d shell can be several times too narrow.", "r²SCAN+rVV10 can choose the wrong magnetic order, or give one to a crystal that really has none."], "values": {"filled_shells": {"V 3d": {"electrons_per_atom": 3.8, "centre_eV": -1.75, "lower_mark_eV": null, "upper_mark_eV": -0.2}, "S 3p": {"electrons_per_atom": 4.2, "centre_eV": null, "lower_mark_eV": null, "upper_mark_eV": -1.0}, "I 5p": {"electrons_per_atom": 5.2, "centre_eV": -1.97, "lower_mark_eV": -4.0, "upper_mark_eV": -0.5}}, "shares_within_0.3_eV_of_the_valence_band_top_percent": {"I 5p": 45, "V 3d": 42, "S 3p": 11, "the rest": 2}, "shares_within_0.3_eV_of_the_conduction_band_bottom_percent": {"V 3d": 65, "I 5p": 24, "S 3p": 8, "the rest": 4}, "shares_of_the_highest_filled_state_percent": {"V 3d": 57, "I 5p": 30, "S 3p": 12, "the rest": 1}, "shares_of_the_lowest_empty_state_percent": {"V 3d": 63, "I 5p": 24, "S 3p": 7, "the rest": 5}}, "structure": {"cell": {"a": 6.79, "b": 6.773, "c": 7.802, "alpha": 116.99, "beta": 87.25, "gamma": 117.97}, "sites": [["V", "2i", 0.1256, 0.3724, 0.4991], ["S", "2i", 0.0519, 0.6606, 0.7806], ["S", "2i", 0.2222, 0.6794, 0.3909], ["I", "2i", 0.181, 0.179, 0.7393], ["I", "2i", 0.4178, 0.2267, 0.2617]], "relaxed_in": "r²SCAN+rVV10", "starting_structure": "a calculated one, made by putting other elements into a structure from the Materials Project or the Crystallography Open Database and relaxing it with the learned potential PET-OMat"}, "ground_state": {"method": "r²SCAN+rVV10", "program": "our DFT code", "energy_above_hull_meV_per_atom": 44, "magnetic_order": "antiferromagnetic"}, "notes_on_the_results": {"notes": ["Part of S 3p lies far down, among the s bands, which pull its lower mark down to −7.6 eV, and can pull its centre too, which comes out at −4.00 eV, so neither is given as a value.", "Part of V 3d lies far down, among the s bands, which pull its lower mark down to −5.6 eV, so that isn't given as a value."]}, "run_times": {"this_property": ["Our DFT code, r²SCAN+rVV10 single point with density of states (10 atoms, 100 k-points, 800-point k-mesh for the density of states, spin-polarised): 7.0 min on 16 vCPUs (Intel Xeon)."]}}